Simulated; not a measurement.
{"formula": "CaSeO4", "space_group": "I4_1/a", "property": "point defect", "of": {"defect": "Y on Ca's site"}, "method": {"name": "HSE06 supercell at one k-point, with the atoms held where r²SCAN left them after a search in PBEsol, and corrected for its size", "program": "VASP 6.6.1, with our DFT code for the band gap and the permittivities, and pydefect 0.10.1 for the correction"}, "notes": ["Charges from +1 to −1 were calculated, in a supercell of 60 atoms whose images lie 9.9 Å apart. There, at one mean-value k-point, away from Γ, VASP relaxed eleven defect structures with PBEsol, and then, with r²SCAN, the best at each charge that the defect held. A relaxation stops, often at its first step in the second functional, once it is predicted to gain under 4 meV more in the first or 8 meV in the second, and that gain is counted. One that runs out of steps may have up to 50 meV left. The size correction (after Kumagai and Oba) uses a static permittivity of 8.7 to 10.1 by axis.", "This Y has its usual valence at a charge of +1, so at −1 the last electrons may be trapped on the host's atoms beside it. Only the nearest neighbours are listed, so longer bonds may be left out.", "The remaining notes are on the crystal's structure and ground state.", "The gap in r²SCAN is typically 20 to 30% too narrow, by our tests."], "caution": "Some of these results are doubtful; see the notes after them.", "structure": {"origin_choice": 2, "cell": {"a": 5.055, "c": 11.631}, "sites": [["Ca", "4a", 0, 0.25, 0.125], ["Se", "4b", 0, 0.25, 0.625], ["O", "16f", 0.1319, 0.009, 0.7014]], "relaxed_in": "r²SCAN", "starting_structure": "a calculated one from the Materials Project"}, "values": {"host_band_gap_eV": 5.78, "stable_charges": null, "transition_levels": [{"charges": "+1/-1", "above_valence_band_eV": null, "below_conduction_band_eV": null}]}, "ground_state": {"method": "r²SCAN", "program": "our DFT code", "energy_above_hull_meV_per_atom": 0, "magnetic_order": "none"}, "notes_on_the_results": {"notes": ["VASP then ran HSE06 on three of the defect's structures and on the perfect cell, with the atoms held. Those are the states that were stable in r²SCAN or might become so, and the hybrid hasn't tested any other charge. The valence-band top is the perfect cell's highest level, moved by r²SCAN's step from its k-point to the true top, and the gap of 5.8 eV is HSE06's by our DFT code.", "The study in r²SCAN has these doubts. At a charge of −1, but for the move of the conduction-band bottom to HSE06's, electrons are bound hardly more deeply than in the perfect crystal, if at all, and may lie on the host. So that charge isn't counted. Whether a charge more negative than +1 is stable isn't known, since that turns on an energy that this method can't give. The hybrid ran only on its structures, so a level beside a charge of −1 isn't settled here either.", "As the Fermi level rises through the gap, the defect's charge seems to go from +1 to −1. (+1/−1) isn't settled, and came out 4.32 eV above the valence-band top and 1.46 eV below the conduction-band bottom. It takes more than one electron at once (negative U), and there the charge 0 lies 0.29 eV higher.", "Counting from the valence-band top, the study from r²SCAN's energies, in the same gap, has (+1/−1) at 4.18 eV. Not all of that study's levels are settled.", "At a charge of +1, it has 8 O at 2.37 to 2.43 Å, where Ca had 8 O at 2.44 to 2.50 Å. At a charge of −1, it has 8 O at 1.96 to 2.53 Å, where Ca had 8 O at 2.44 to 2.50 Å, and one O atom has moved 0.7 Å off its site.", "At a charge of −1, HSE06 leaves a force of 0.9 eV/Å, net of any in the perfect cell, on an atom, so that state might gain up to some tenths of an eV by relaxing.", "HSE06 often makes so wide a gap too narrow, by a few tenths of an eV or, in the widest, by over 2 eV, so levels may lie further from one edge or both than is given, and one just inside the true gap may be missed.", "Another form of this crystal is 1 meV per atom lower, so this one may be unstable to a distortion that this supercell can't hold."], "on_the_method": {"known_error": "Twenty donors' levels were 0.13 eV from measured ones on average, but the eight deeper than 0.1 eV were 0.3 off and the worst 1.2."}}, "run_times": {"this_property": ["Our DFT code, r²SCAN single point (12 atoms, 75 k-points): 6 s on 4 vCPUs (AMD EPYC).", "Our DFT code, HSE06 single point with band energies (12 atoms, 32 k-points, bands at 1 k-point): 21 s on 16 vCPUs (AMD EPYC).", "Our DFT code, r²SCAN single point with band energies (12 atoms, 128 k-points, bands at 4 k-points): 9 s on 4 vCPUs (AMD EPYC).", "Our DFT code, r²SCAN DFPT Γ-point phonons, permittivity and Born charges with their ground state (12 atoms, 75 k-points, further k-points of its own for the field's response): 24 s on 16 vCPUs (Intel Xeon).", "pydefect, finite-size charge corrections, 12 runs: 2 to 3 s each on 4 vCPUs, summing to 25 s.", "Its runs, timed or not, include those on the perfect crystal, and the semilocal search for the defect's structures."]}}